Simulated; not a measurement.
{"formula": "NiRh3Ir3", "space_group": "P6_3/m", "property": "magnetic ground state among collinear orders", "method": {"name": "r²SCAN", "program": "dft", "known_error": "On metals of V to Ni other than oxides and halides in our tests, it told rightly whether a magnet has a net moment or is an antiferromagnet in 82 of 96, made strong magnets' net moments 14% too large on average, and gave moments to 13 of 22 that have no magnetic order. Its competing phases and elements may have used any of our builds. Put on one zero, their energies agreed within 0.13 meV per atom in nine of ten, but about one magnetic run in fifty ended in another state."}, "notes": ["The moments are spins alone, and a site's is that within a sphere whose radius is about 0.4 of its atom's shortest bond.", "The values with spin–orbit coupling rest on a further run, with no atom moved and the spins started along c. All the others leave it out.", "The polarisation is averaged over about 0.1 eV.", "Moments that are too large can reverse the polarisation's sign, as they do in iron.", "In our tests r²SCAN made most magnetic metals' net moments too large, a few by over half. A weak moment can be several times too large, and even a large one may not be real."], "caution": "Some of these results are doubtful; see the notes after them.", "values": {"magnetic_order": "ferromagnetic", "kind_of_order_is_decided_in_this_method": true, "net_moment_μB_per_formula_unit": 2.1, "magnetisation_T": 0.26, "site_moments_μB": {"Ni": 0.72, "Rh": 0.23, "Ir": 0.25}, "spin_polarisation_at_fermi_level_percent": 6, "with_spin_orbit": {"sizes_of_spin_moments_μB": {"Ni": 0.69, "Rh": 0.23, "Ir": 0.24}, "net_spin_moment_μB_per_formula_unit": 2.05}, "without_it_on_the_same_k_points": {"sizes_of_spin_moments_μB": {"Ni": 0.74, "Rh": 0.25, "Ir": 0.27}, "net_spin_moment_μB_per_formula_unit": 2.22}, "list_of_orders": [{"order": "parallel spins", "energy_meV_per_magnetic_atom": 0}, {"order": "spins opposed in none of the Ni–Ni pairs at 4.35 Å and 1/3 at 4.64 Å", "energy_meV_per_magnetic_atom": 22}, {"order": "spins opposed in all of the Ni–Ni pairs at 4.35 Å and half at 4.64 Å (0.2 μB on Ni)", "energy_meV_per_magnetic_atom": 25}, {"order": "spins opposed in none of the Ni–Ni pairs at 4.35 Å and 2/3 at 4.64 Å (0.4 μB on Ni)", "energy_meV_per_magnetic_atom": 28}]}, "structure": {"cell": {"a": 7.107, "c": 4.347}, "sites": [["Ni", "2c", "1/3", "2/3", 0.25], ["Rh", "6h", 0.0522, 0.2415, 0.25], ["Ir", "6h", 0.483, 0.3858, 0.25]], "relaxed_in": "r²SCAN", "starting_structure": "a calculated one from the Alexandria database"}, "ground_state": {"method": "r²SCAN", "program": "dft", "energy_above_hull_meV_per_atom": 78}, "notes_on_the_results": {"notes": ["By their coarse meshes of k-points, the list's energies can be several meV off.", "This is the lowest state found from seven collinear starts. The list's distances and energies, per Ni, are from rougher runs with fewer k-points, on the structure relaxed from parallel spins. With the two compared states relaxed and with the full k-points, the best other state lies 18.3 meV per Ni higher. The list leaves out further states, from +30 up."]}}